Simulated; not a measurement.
{"formula": "Mg3Ti2VN6", "space_group": "P-1", "property": "Bader charges", "method": {"name": "r²SCAN, with Bader's analysis of the density", "program": "our DFT code", "known_error": "In our tests on over 100 crystals, our DFT code's and VASP's mean charges of an element differed by 0.01 e in the median, and by about 0.3 e at most, in perchlorates, where our DFT code's match a calculation with all the electrons."}, "notes": ["Sites are numbered by element in the order of the structure's list, and are given only where an element's atoms differ by 0.05 e or more.", "A Bader charge is not an oxidation state: in a salt it's usually smaller, and in an alloy it also counts how the atoms share the space.", "Our own script averages the atoms' charges, and gives any maximum of the density on a bond between two like atoms of a non-metal or metalloid to those atoms.", "The remaining notes are on the crystal's structure and ground state.", "r²SCAN can choose the wrong magnetic order, or give one to a crystal that really has none."], "caution": "The crystal's structure or ground state is in some doubt; see the notes after the results.", "values": {"mean_charges_e": {"Mg": 1.72, "Ti": 2.05, "V": 1.88, "N": -1.86}, "charges_of_unlike_sites_e": {"N1": -1.84, "N2": -1.88, "N3": -1.9, "N4": -1.85, "N5": -1.9, "N6": -1.79}, "mean_basin_volumes_Å3": {"Mg": 4.5, "Ti": 7.2, "V": 7.4, "N": 13.4}}, "structure": {"cell": {"a": 5.99, "b": 6.065, "c": 6.766, "alpha": 104.03, "beta": 102.89, "gamma": 90.09}, "sites": [["Mg", "2i", 0.0769, 0.33, 0.3273], ["Mg", "2i", 0.2516, 0.0048, 0.0035], ["Mg", "2i", 0.4132, 0.6646, 0.6613], ["Ti", "2i", 0.0761, 0.8199, 0.3136], ["Ti", "2i", 0.4001, 0.1566, 0.6552], ["V", "2i", 0.274, 0.5135, 0.01], ["N", "2i", 0.0075, 0.7408, 0.0109], ["N", "2i", 0.1681, 0.4047, 0.6745], ["N", "2i", 0.1703, 0.9326, 0.6646], ["N", "2i", 0.3272, 0.5868, 0.3156], ["N", "2i", 0.3375, 0.0759, 0.3445], ["N", "2i", 0.4961, 0.734, 0.002]], "relaxed_in": "r²SCAN", "starting_structure": "a calculated one, made by putting other elements into a structure from the Materials Project or the Crystallography Open Database and relaxing it with the learned potential PET-OMat"}, "ground_state": {"method": "r²SCAN", "program": "our DFT code", "energy_above_hull_meV_per_atom": 20, "magnetic_order": "antiferromagnetic"}, "notes_on_the_results": {"notes": ["The remaining notes are on the crystal's structure and ground state.", "The crystal's relaxation began in space group C2/m with 12 atoms in the primitive cell, and didn't keep that symmetry.", "Calculated moments can open a gap as narrow as this crystal's in one that is really a metal, as r²SCAN's do in TaSe₂, though a real gap may also be wider."]}, "run_times": {"this_property": ["Our DFT code, r²SCAN single point with Bader charges (48 atoms, 240 k-points, spin-polarised): 5.8 min on 16 vCPUs (AMD EPYC)."]}}